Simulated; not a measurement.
{"formula": "MgPd5P", "space_group": "P4/mmm", "property": "dilute substitutional solute", "of": {"solute": "Al"}, "method": {"name": "r²SCAN supercell, relaxed in a fixed cell and corrected for its strain", "program": "dft", "known_error": "In pure non-magnetic metals, plain r²SCAN missed 22 measured heats of solution by 0.13 eV on average and up to 0.5, 32 changes of volume by 0.6 Å³ and up to 3.8, with transition metals' the worst, and 18 bindings with a vacancy by 0.07 eV and up to 0.2, and all three heats at saturation were 0.3 to 0.7 eV too high; no compound was checked."}, "notes": ["One atom of Al took the place of one of Mg or P or Pd in a supercell of 56 atoms that repeats every 10.4 Å, and the atoms were relaxed in the fixed cell. Each of four unlike sites was calculated.", "An element's sites are numbered in the order in which the structure lists them."], "values": {"replaces": "Mg", "heat_of_solution_from_its_element_eV": -2.65, "chemical_potential_of_the_replaced_atom_for_that_heat_from_its_element_eV": -2.03, "heat_of_solution_at_saturation_eV": -0.14, "change_of_volume_Å3_per_solute_atom": -3.0}, "structure": {"cell": {"a": 3.907, "c": 6.91}, "sites": [["Mg", "1a", 0, 0, 0], ["Pd", "1c", 0.5, 0.5, 0], ["Pd", "4i", 0, 0.5, 0.2962], ["P", "1d", 0.5, 0.5, 0.5]], "relaxed_in": "r²SCAN", "starting_structure": "a calculated one from the Materials Project"}, "ground_state": {"method": "r²SCAN", "program": "dft", "energy_above_hull_meV_per_atom": 0, "magnetic_order": "none"}, "notes_on_the_results": {"notes": ["Its heat of solution on Mg is −2.65 eV, counted from fcc Al (space group Fm-3m), so dissolving it gives off heat. That is for the growth of the host that favours the solute most, with a chemical potential, counted from the element at 0 K, of −2.03 eV for Mg, in equilibrium with solid Pd₆P from the Materials Project and solid Pd₃P from the Materials Project. The heat would be −1.73 eV on P, −1.26 eV on Pd2 and −1.11 eV on Pd1, in the growth that favours each. So those differences needn't be site preferences. The Al prefers the site of Mg to that of P by 1.41 eV where the host is grown poorest in Mg, the site of Mg to that of P by 0.65 eV where it is poorest in P, and the site of Mg to that of Pd2 by 0.35 eV where it is poorest in Pd. At saturation the heat on Mg is −0.14 eV, with chemical potentials, counted from the elements at 0 K, of −1.95 eV for Al and −1.46 eV for Mg, in equilibrium with solid Pd₅AlP (structure by analogy). That heat depends on how stable solid Pd₅AlP really is, for which only a predicted structure was used. With little or no cost even then, it may dissolve far beyond the dilute limit, or form a compound that isn't listed.", "With the Al on Mg, relaxing moves the nearest atoms: 12 Pd by 0.04 Å inwards on average. The Al stays on the site, and as nearest neighbours has 12 Pd at 2.70 to 2.80 Å. By the cell's stress and the host's bulk modulus, each atom of Al would shrink the crystal by 3.0 Å³, or 20% of a mean atom's volume. This state has no moments, and no run started with one on the solute.", "On P the Al would change the volume by +4.4 Å³, and has 8 Pd at 2.46 Å. On Pd2 it would change the volume by +0.1 Å³, and has 7 Pd at 2.59 to 2.77 Å, 2 P at 2.68 Å and 2 Mg at 2.89 Å. On Pd1 it would change the volume by −0.6 Å³, and has 8 Pd at 2.73 Å and 4 Mg at 2.89 Å.", "No site between the atoms was calculated. Each cell was relaxed again after the Al had been pushed 0.3 Å off its place, so that no symmetry could hold it. That gained no more than 0.02 eV. A lower form may still have been missed. Zero-point motion and the entropy of vibrations are left out."]}, "run_times": {"this_property": ["Choice of a supercell: 2 s on 16 vCPUs (AMD EPYC).", "r²SCAN single point, 3 runs (7 atoms, 1,536 k-points): 18 to 22 s each on 4 vCPUs (AMD EPYC), summing to 58 s.", "r²SCAN single point, 8 runs (56 atoms): from 23 s (16 k-points, spin-polarised) to 2.1 min (192 k-points) on 16 vCPUs, summing to 8.0 min.", "r²SCAN relaxation in a fixed cell, 12 runs (56 atoms, 16 k-points): from 15 s (3 steps) to 79 s (4 steps) on 16 vCPUs, summing to 7.6 min.", "Together these used 4.2 vCPU-hours.", "Its runs, timed or not, include those on the perfect crystal, but not any shared ones behind its elements' energies and its competing phases."]}}